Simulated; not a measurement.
{"formula": "HfZr2NiPd3As4", "space_group": "Pm", "property": "orbital make-up of the electronic states", "method": {"name": "r²SCAN, with Löwdin's projections of the states", "program": "our DFT code", "known_error": "In our tests on 61 crystals, our DFT code and VASP agreed within 0.05 eV on a centre and 1 point on a share nine times in ten, but another choice of orbitals often changes a share by 10 to 60% of itself, and typically moves a centre by 0.1 eV, or by 0.3 for an early metal's d and 0.7 for a metal's p."}, "notes": ["Our DFT code projects the states on free atoms' orbitals, made orthogonal by Löwdin's method, and our own script averages over energy, so counts and shares are approximate.", "A shell's centre is the mean energy of the middle 80% of its filled states, over all its element's atoms, and its marks are the means around their 10% and 90% points. Its count includes its share of the bonds, so a formally empty shell has one too.", "Energies are from the Fermi level, and states are counted down to −12 eV, or −17 for Hf 5d, Zr 4d, As 4s and As 4p. A shell may have gaps between its marks, so its centre is a mean and needn't be a level. Weight in a distant band can pull a mark far out, and the centre too.", "Densities of states are of both spins, and are converged to about 5%, except beside narrow peaks and in dips. Those at the Fermi level are averaged over about 0.1 eV, so beside a steep edge they take in its tail.", "The rest of the states lies in shells that aren't named, such as most elements' outer s, or in no orbital, as between the atoms. Most metals' empty p shells aren't projected on, so their neighbours' counts and shares take in part of that weight.", "These states are calculated without spin–orbit coupling, which would split Hf 5d."], "values": {"filled_shells": {"Hf 5d": {"electrons_per_atom": 2.9, "centre_eV": -3.21, "lower_mark_eV": null, "upper_mark_eV": -0.9}, "Zr 4d": {"electrons_per_atom": 3.1, "centre_eV": -2.98, "lower_mark_eV": -7.8, "upper_mark_eV": -0.7}, "Ni 3d": {"electrons_per_atom": 8.9, "centre_eV": -2.05, "lower_mark_eV": -3.7, "upper_mark_eV": -0.9}, "Pd 4d": {"electrons_per_atom": 9.2, "centre_eV": -3.76, "lower_mark_eV": -5.6, "upper_mark_eV": -1.8}, "As 4s": {"electrons_per_atom": 1.5, "centre_eV": -12.12, "lower_mark_eV": -12.8, "upper_mark_eV": -7.7}, "As 4p": {"electrons_per_atom": 3.7, "centre_eV": -4.19, "lower_mark_eV": -6.3, "upper_mark_eV": -1.2}}, "states_at_the_fermi_level_per_eV_per_atom": 0.1, "mean_states_per_eV_per_atom_in_ranges_from_the_fermi_level": {"−1.5 to 0 eV": 0.54, "−0.3 to 0 eV": 0.13, "0 to 0.3 eV": 0.24, "0 to 1.5 eV": 0.49}, "shares_at_the_fermi_level_percent": {"Zr 4d": 30, "As 4p": 23, "Pd 4d": 16, "Ni 3d": 14, "Hf 5d": 11, "As 4s": 1, "the rest": 4}, "states_at_the_fermi_level_per_eV_per_atom_of_its_element": {"Hf 5d": 0.12, "Zr 4d": 0.17, "Ni 3d": 0.16, "Pd 4d": 0.061, "As 4s": 0.003, "As 4p": 0.066}}, "structure": {"cell": {"a": 6.599, "b": 3.886, "c": 7.593, "beta": 90.32}, "sites": [["Hf", "1a", 0, 0, 0], ["Zr", "1b", 0.0739, 0.5, 0.6212], ["Zr", "1b", 0.5694, 0.5, 0.4896], ["Ni", "1a", 0.9058, 0, 0.3648], ["Pd", "1a", 0.3897, 0, 0.7536], ["Pd", "1b", 0.1625, 0.5, 0.2478], ["Pd", "1b", 0.6904, 0.5, 0.8779], ["As", "1a", 0.2878, 0, 0.4278], ["As", "1a", 0.7893, 0, 0.6702], ["As", "1b", 0.287, 0.5, 0.9389], ["As", "1b", 0.7748, 0.5, 0.1971]], "relaxed_in": "r²SCAN", "starting_structure": "a calculated one from the Open Quantum Materials Database"}, "ground_state": {"method": "r²SCAN", "program": "our DFT code", "energy_above_hull_meV_per_atom": 18, "magnetic_order": "none"}, "notes_on_the_results": {"notes": ["Part of Hf 5d lies far down, among the s bands, which pull its lower mark down to −8.3 eV, so that isn't given as a value.", "Within 1.5 eV of the Fermi level the density of states, per eV and atom and averaged over about 0.1 eV, is highest (0.99) at −0.80 eV. Within 1.5 eV of the Fermi level it is lowest (0.096) at −0.05 eV."]}, "run_times": {"this_property": ["Our DFT code, r²SCAN single point with density of states (11 atoms, 270 k-points, 1,530-point k-mesh for the density of states): 98 s on 16 vCPUs (AMD EPYC)."]}}